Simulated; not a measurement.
{"formula": "Bi4PdO7", "space_group": "C2/m", "property": "elastic stiffness", "method": {"name": "r²SCAN, from the stresses under small strains with the atoms relaxed, at 0 K", "program": "dft", "known_error": "In our tests of r²SCAN on semiconductors and insulators without moments, the bulk modulus was typically 6% from the measured one (167 crystals), and the shear modulus 4%, mostly too high (57). The strained cells have tetrahedra with Blöchl's correction."}, "notes": ["The values leave out spin–orbit coupling."], "caution": "Some of these results are doubtful; see the notes after them.", "values": {"bulk_modulus_GPa": null, "shear_modulus_GPa": null, "young_modulus_GPa": null, "poisson_ratio": null, "elastically_stable": null, "elastic_constants_GPa": null, "density_g_per_cm3": 9.89}, "structure": {"cell": {"a": 13.112, "b": 4.003, "c": 9.144, "beta": 132.5}, "sites": [["Bi", "4i", 0.247, 0, 0.8342], ["Bi", "4i", 0.421, 0, 0.6198], ["Pd", "2a", 0, 0, 0], ["O", "2b", 0, 0.5, 0], ["O", "4i", 0.0663, 0, 0.8527], ["O", "4i", 0.2034, 0, 0.5627], ["O", "4i", 0.3672, 0, 0.3132]], "relaxed_in": "r²SCAN", "starting_structure": "a calculated one from the Open Quantum Materials Database"}, "ground_state": {"method": "r²SCAN", "program": "dft", "energy_above_hull_meV_per_atom": 100, "magnetic_order": "none"}, "notes_on_the_results": {"notes": ["Two cells with opposite strains lie on average 1.02 meV per atom lower than they would if their stress were linear in the strain, so the stresses give no reliable elastic constants. That happens where a strain of 1 to 3% tips the atoms towards another arrangement.", "A linear fit to the stresses all the same gives, in GPa, C₁₁ = 191, C₁₂ = 104, C₁₃ = 78.8, C₂₂ = 197, C₂₃ = 64.5, C₃₃ = 122, C₄₄ = 18.4, C₅₅ = 32.0, C₆₆ = 39.9, C₁₅ = 10.4, C₂₅ = 7.5, C₃₅ = 3.4, C₄₆ = 3.8 (atoms relaxed under strains of about 1%, x along a and y in the plane of a and b). Hill's mean of those gives a bulk modulus of 106 GPa and a shear modulus of 33.3 GPa. These numbers may be far off, and don't count as results.", "The remaining notes are on the crystal's structure and ground state.", "In r²SCAN, a gap as narrow as this crystal's is often half the real one, or less."]}, "run_times": {"this_property": ["r²SCAN relaxation in a fixed cell for the elastic constants, 9 runs (12 atoms, 14×14×14 k-mesh): from 51 s (3 steps) to 3.2 min (11 steps) on 16 vCPUs, summing to 17 min.", "r²SCAN single point for the elastic constants (12 atoms, 14×14×14 k-mesh): 74 s on 16 vCPUs (Intel Xeon).", "Together these used 4.8 vCPU-hours."]}}